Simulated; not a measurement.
{"title": "A matched pair for the selective deposition of Mo: MoCl₅, with Et₂S₂ as the inhibitor, on Mo(110) and on SiO₂", "precursor": "MoCl₅ [molybdenum pentachloride]", "inhibitor": "Et₂S₂ [diethyl disulfide]", "series": ["Selective deposition: MoCl₅ [molybdenum pentachloride], after each inhibitor, on two surfaces. The first is bare Mo(110), and the second is amorphous SiO₂ with 4.1 OH per nm²"], "method": "Plane-wave PAW DFT, on periodic slabs. Learned potentials quenched any glass and proposed the poses and paths, and r²SCAN+rVV10 refined the lowest, so it gives the structures, bond lengths and charges. The other functionals' energies are single points on those structures, with hybrids only where the slab has a gap. A lower pose or path may exist, and only a few sorts of first reaction were searched. On a layer those were up to three sorts at what is left of the surface, and one attack on the inhibitor.", "known_errors": "Such calculations failed our test of whether they predict a measured selectivity. A kinetic rule, which we fixed beforehand, turned their energies into a call of growth on one surface, on the other, or with no selectivity. It was right for 22 of 50 published cases (44%), where always saying “no selectivity” is right for 25. Of the 25 selective cases it got 6 and had 3 backwards, and it called 9 of the other 25 selective. Where all the functionals agreed it was right for 19 of 38. On 24 further cases it got 11, as does that same guess. This tests the slabs, the energies and that rule together, and says nothing of any one energy's accuracy. The simpler comparisons of rates that are given here weren't tested themselves, and neither they nor the methods' agreement should be read as a forecast of whether or where a film grows. Each surface is one small, ideal patch, which is taken to stay as it is. A rate is that of the most reactive site that was found, however scarce, so a face with few such sites can seem as reactive as one with many. Steps, grain boundaries, dirt, later reactions, the precursor's decomposition in the gas and the growth of nuclei are left out, so a ratio of first steps' rates isn't a film's selectivity. This method's transition states missed our check against measurements: r²SCAN+rVV10 put 18 of 19, mostly of small molecules on silicon and metals, lower against the gas than experiments do, and was off by 0.38 eV on average (76% of their mean size, or 3.7 decades in a rate at 250 °C), and rev-vdW-DF2 by 0.30 eV (59%). A second check judged r²SCAN+rVV10's mean errors by pass marks that we fixed beforehand. Its measurements are mostly of small molecules, and its desorptions mostly of weakly bound ones, near 200 K. The 55 free-energy barriers to desorption from metals were 22% off, mostly too high, which passes, but is no better than guessing one value for all (rev-vdW-DF2 was 30% off, mostly too low, and misses). Without Au and Ag r²SCAN+rVV10's error is 32%, which would miss. The 31 on bare oxides and graphite were 18% off, which passes (rev-vdW-DF2 was 29% off, and misses). The 20 prefactors of desorption were 1.5 decades off, mostly too high, which only just passes, but is no better than guessing one value for all. The 16 free-energy barriers to a first reaction on metals were 26% off, mostly too low, which misses (rev-vdW-DF2 was 26% off, mostly too low, and misses). The 14 free-energy barriers to a layer's decomposition on metals were 51% off, mostly too high, which misses, and is no better than guessing one value for all (rev-vdW-DF2 was 50% off, and misses). The worst was four times too high, in a perfect layer that left its fragments no free site, and 3 more layers gave no value. The 10 chances that a precursor reacts at a collision were 4.2 decades off, too high in 8, which misses, and is no better than guessing one value for all (rev-vdW-DF2 was 4.0 decades off, too high in 8, and misses). About half of those references are our estimates from the dose that saturates a face, whereas the calculation is for its best site. The 12 chances that H₂ or CH₄ reacts at a collision with a metal were 1.6 decades off, too high in 12, which passes (rev-vdW-DF2 was 1.0 decades off, too high in 10, and passes). The 43 full layers' densities were 27% off, which misses. On metals the outcome was right for 42 of 43 molecules that react on heating, and 18 of 27 that leave whole, which misses. Another 5 of its slowest cases hadn't ended. No rate was checked for a precursor of Mo, Ru or Hf, on a native oxide, or for any precursor on a layer. The SiO₂ slab isn't in its lowest form. The values here count from the slab as it was prepared, unless they say otherwise.", "definitions": "Energies are electronic ones, in eV, with no zero-point term. A binding energy, a top and a reaction energy count from the surface and the molecule apart, and are negative where they lie lower. A reaction's top is its highest saddle, or what stands in for one, and its products may lie higher still. Its barrier is that top above the whole molecule's bound state, as it's given. No barrier was searched between that state and the gas or a path's start, so the desorption barrier is taken as the binding's size. A reaction's values are those of the site where its path was followed, and its product may lie lower at another. A table of the fastest reaction's rates takes each method's own fastest at each temperature. But on a layer each reaction's way in from the gas was followed too, and gives the top where it's the harder step. A layer's loss counts from the intact layer, with any co-reactant apart. It's that of one of the better-held molecules, so a weaker one may go sooner, and the last ones later. A method that has no value for it is given r²SCAN+rVV10's in the fates. Those and the uptakes are a freshly dosed layer's, before any co-reactant. A star marks what is bound to the surface, and ·H a molecule or ligand that has taken up a hydrogen.", "rates": {"about": "Rates are by transition-state theory, from each named method's energies on r²SCAN+rVV10's structures, with a value for each temperature. The spread is the range of the methods' logarithms. rev-vdW-DF2 and optB88-vdW are close kin, so their agreement shows little. Gases are ideal, with their translation, rigid rotation, symmetry number and spin. Calculated vibrations are r²SCAN+rVV10's harmonic ones, of the whole molecule and of the surface's light atoms that it engages. A small imaginary one counts as real, and any under 50 cm⁻¹ is raised to that. Vibrations from the clean face are r²SCAN+rVV10's harmonic ones for the same sort of state without the inhibitor, so they leave out any entropy that crowding takes. Estimated vibrations come from a rule of ours, which turns a gas's rigid motions into soft vibrations and is fitted to calculated ones, so their prefactors are only typical ones. On 919 calculated states, most of them outside that fit, it misses the free energy's thermal part by 12% on average (about 13-fold in a rate at 280 °C), and by far more with bulky ligands, so it's shifted to match a like calculated state where there is one. Every site is taken to cover 0.2 nm², to match the calculated one, to ignore its neighbours and to trap each molecule that strikes it while it's empty. Desorption follows from that by detailed balance. “At once” marks a constant over kT/h, about 10¹³ s⁻¹, where this theory fails and no spread is given. A reaction's rate is how fast an unreacted site is converted for good, if that were its only reaction. A product can fall back until its by-product leaves, or until a further step uses it up, which is assumed to take a second. Only the time that a site spends unreacted is counted, so a rate can exceed that step's. A reaction with no barrier, whose product lies below the bound molecule, is taken straight from the gas, with no wait as that molecule, so its rate is an upper limit. A layer's group that leaves as a molecule counts as lost only once it's in the gas. The rate includes the wait for a molecule, so it can't exceed the collisions, and methods that all reach that limit may still differ on the barrier. Tunnelling, other conformers and a weakly bound molecule's free gliding are left out, so the spread isn't the whole error. These are single steps on an ideal face, and not rates of growth.", "celsius": [250, 400, 550], "pressures_Pa": {"precursor": 10, "inhibitor": 100}}, "surfaces": {"Mo(110)": {"is": "bare Mo(110)", "work_function_eV": {"r²SCAN+rVV10": 4.74}}, "SiO₂": {"is": "amorphous SiO₂ with 4.1 OH per nm²", "note": "This is one patch of 1.5 nm² of one glass, whose sites differ from each other and from other patches'. It has strained small rings, and hollows about 5 Å deep.", "slab's_band_edges_from_the_vacuum_eV": {"r²SCAN+rVV10": {"highest_filled": -8.15, "lowest_empty": -1.93}, "HSE06-D3(BJ)": {"highest_filled": -9.09, "lowest_empty": -1.75}}}}, "precursor_on_the_clean_surfaces": {"Mo(110)": {"cell": "1.12 nm², 64 atoms before the gas, 3×3 k-points and 510 eV", "doubts": ["Some of these results are doubtful; see the notes after them."], "whole_molecule": {"held_by": "4 bonds between its Mo and the face's Mo and 8 bonds between its Cl and the face's Mo", "shortest_distances_Å": {"its Mo to the face's Mo": 2.58, "its Cl to the face's Mo": 2.41}, "its_most_stretched_bond": "Mo–Cl, by 16%", "bader_charge_of_the_bound_molecule_e": -1.8, "binding_energy_eV": {"r²SCAN+rVV10": -6.78, "rev-vdW-DF2": -6.31, "optB88-vdW": -6.23, "spread": "0.55 eV (8%)"}, "vibrations": "calculated", "desorption": {"log10_prefactor_per_second_at_400_C": 17.4, "log10_rate_constant_per_second": {"r²SCAN+rVV10": [-46.6, -32.3, -23.3], "rev-vdW-DF2": [-42.0, -28.8, -20.4], "optB88-vdW": [-41.3, -28.2, -19.9], "spread": [5.3, 4.1, 3.4]}}}, "fastest_reaction_by_r²SCAN+rVV10_at_400_C": {"equation": "MoCl₅ → MoCl₄* + Cl*", "doubts": ["Some of these results are doubtful; see the notes after them."], "sort": "scission of its Mo–Cl bond", "bader_charge_of_the_gas's_atoms_at_its_end_e": -2.19, "reaction_energy_eV": {"r²SCAN+rVV10": -7.56, "rev-vdW-DF2": -6.98, "optB88-vdW": -6.85, "spread": "0.71 eV (9%)"}, "vibrations": "calculated", "notes_on_the_results": {"doubts": ["No barrier was found on the path to its product, so its rate is an upper limit."]}}, "log10_rate_of_the_fastest_reaction_per_site_per_second": {"r²SCAN+rVV10": [4.1, 4.1, 4.0], "rev-vdW-DF2": [4.1, 4.1, 4.0], "optB88-vdW": [4.1, 4.1, 4.0], "spread": [0.0, 0.0, 0.0]}, "notes_on_the_results": {"doubts": ["The search for poses also met a reacted state (MoCl₅ → MoCl₃* + Cl* + Cl*) at about -7.7 eV in r²SCAN+rVV10, below the bound molecule and every product on the surface that is given. No path to it is given, so the molecule may be held more firmly than these values and rates suggest."]}}, "SiO₂": {"cell": "1.45 nm², 101 atoms before the gas, 1×1 k-points and 540 eV", "whole_molecule": {"held_by": "1 bond between its Mo and the face's O and 1 hydrogen bond between its Cl and the face's H", "shortest_distances_Å": {"its Mo to the face's O": 2.28, "its Cl to the face's H": 2.11}, "bader_charge_of_the_bound_molecule_e": -0.04, "binding_energy_eV": {"r²SCAN+rVV10": -1.08, "rev-vdW-DF2": -0.9, "optB88-vdW": -1.18, "HSE06-D3(BJ)": -1.15, "spread": "0.28 eV (26%)"}, "vibrations": "calculated", "desorption": {"log10_prefactor_per_second_at_400_C": 17.6, "log10_rate_constant_per_second": {"r²SCAN+rVV10": [8.3, 10.4, 11.7], "rev-vdW-DF2": [10.0, 11.7, 12.8], "optB88-vdW": [7.4, 9.7, 11.1], "HSE06-D3(BJ)": [7.6, 9.9, 11.3], "spread": [2.6, 2.0, 1.7]}}}, "fastest_reaction_by_r²SCAN+rVV10_at_400_C": {"equation": "O–H* + MoCl₅ → O–MoCl₄* + HCl", "doubts": ["Some of these results are doubtful; see the notes after them."], "sort": "exchange of its Cl with the face's O–H", "lengths_at_its_top_Å": {"O–H, parting": 1.83, "H–Cl, forming": 1.31, "Mo–O, forming": 1.96}, "barrier_eV": {"r²SCAN+rVV10": 0.66, "rev-vdW-DF2": 0.6, "optB88-vdW": 0.56, "HSE06-D3(BJ)": 0.64, "spread": "0.10 eV (15%)"}, "top_eV": {"r²SCAN+rVV10": -0.41, "rev-vdW-DF2": -0.31, "optB88-vdW": -0.62, "HSE06-D3(BJ)": -0.51, "spread": "0.31 eV (76%)"}, "reaction_energy_with_the_by_product_in_the_gas_eV": {"r²SCAN+rVV10": -0.2, "rev-vdW-DF2": -0.15, "optB88-vdW": -0.4, "HSE06-D3(BJ)": -0.35, "spread": "0.25 eV (125%)"}, "the_same_with_the_product_settled_to_a_lower_form_which_the_rates_do_not_use_eV": {"r²SCAN+rVV10": -0.67, "rev-vdW-DF2": -0.5, "optB88-vdW": -0.65, "HSE06-D3(BJ)": -0.72, "spread": "0.22 eV (33%)"}, "desorption_barrier_of_the_by_product_eV": {"r²SCAN+rVV10": 0.34, "rev-vdW-DF2": 0.31, "optB88-vdW": 0.4, "HSE06-D3(BJ)": 0.37, "spread": "0.09 eV (26%)"}, "vibrations": "calculated", "log10_prefactor_per_second_at_400_C": 13.3, "notes_on_the_results": {"doubts": ["Another proposed path, which might be lower, came to nothing in DFT."]}}, "log10_rate_of_the_fastest_reaction_per_site_per_second": {"r²SCAN+rVV10": [3.1, 2.3, 1.8], "rev-vdW-DF2": [2.2, 1.6, 1.2], "optB88-vdW": [4.1, 3.7, 3.1], "HSE06-D3(BJ)": [3.8, 3.0, 2.4], "spread": [1.9, 2.1, 1.9]}, "other_reactions": [{"equation": "MoCl₅ → MoCl₄* + Cl*", "no_result": "DFT followed it, but its top, its product or its rate was unsound, so its values are left out. As calculated it wasn't clearly faster than those that are given, though it might be."}]}}, "inhibitor_on_the_clean_surfaces": {"Mo(110)": {"cell": "1.12 nm², 64 atoms before the gas, 3×3 k-points and 510 eV", "whole_molecule": {"held_by": "3 bonds between its S and the face's Mo", "shortest_distances_Å": {"its S to the face's Mo": 2.38}, "its_most_stretched_bond": "S–S, by 14%", "bader_charge_of_the_bound_molecule_e": -0.58, "binding_energy_eV": {"r²SCAN+rVV10": -2.41, "rev-vdW-DF2": -2.19, "optB88-vdW": -2.16, "spread": "0.25 eV (10%)"}, "vibrations": "calculated", "desorption": {"log10_prefactor_per_second_at_400_C": 17.2, "log10_rate_constant_per_second": {"r²SCAN+rVV10": [-5.4, -0.3, 2.8], "rev-vdW-DF2": [-3.3, 1.3, 4.2], "optB88-vdW": [-3.0, 1.5, 4.4], "spread": [2.4, 1.8, 1.6]}}}, "fastest_reaction_by_r²SCAN+rVV10_at_400_C": {"equation": "Et₂S₂ → C₂H₅S* + C₂H₅S*", "doubts": ["Some of these results are doubtful; see the notes after them."], "sort": "scission of its S–S bond", "bader_charge_of_the_gas's_atoms_at_its_end_e": -1.24, "reaction_energy_eV": {"r²SCAN+rVV10": -5.75, "rev-vdW-DF2": -5.26, "optB88-vdW": -5.19, "spread": "0.56 eV (10%)"}, "vibrations": "calculated", "notes_on_the_results": {"doubts": ["No barrier was found on the path to its product, so its rate is an upper limit."]}}, "log10_rate_of_the_fastest_reaction_per_site_per_second": {"r²SCAN+rVV10": [5.3, 5.3, 5.2], "rev-vdW-DF2": [5.3, 5.3, 5.2], "optB88-vdW": [5.3, 5.3, 5.2], "spread": [0.0, 0.0, 0.0]}}, "SiO₂": {"cell": "1.45 nm², 101 atoms before the gas, 1×1 k-points and 540 eV", "whole_molecule": {"held_by": "2 hydrogen bonds between its S and the face's H", "shortest_distances_Å": {"its S to the face's H": 2.28}, "bader_charge_of_the_bound_molecule_e": 0.09, "binding_energy_eV": {"r²SCAN+rVV10": -1.04, "rev-vdW-DF2": -1.01, "optB88-vdW": -1.28, "HSE06-D3(BJ)": -1.19, "ωB97M-V": -1.06, "spread": "0.27 eV (26%)"}, "vibrations": "calculated", "desorption": {"log10_prefactor_per_second_at_400_C": 16.6, "log10_rate_constant_per_second": {"r²SCAN+rVV10": [8.1, 10.0, 11.2], "rev-vdW-DF2": [8.4, 10.2, 11.4], "optB88-vdW": [5.7, 8.2, 9.7], "HSE06-D3(BJ)": [6.6, 8.8, 10.2], "ωB97M-V": [7.9, 9.9, 11.1], "spread": [2.7, 2.0, 1.7]}}}, "reactions": "None was found, of the sorts that are searched."}}, "inhibitor_layers": {"Mo(110)": {"form": "a layer of C₂H₅S from Et₂S₂, held by S–Mo bonds (Et₂S₂ → 2 C₂H₅S*)", "molecules_in_the_cell": 4, "molecules_per_nm2": 2.6, "height_Å": 5.1, "bonds_to_the_face": {"S–Mo": {"for_each_molecule": 6.0, "mean_Å": 2.46}}, "share_of_the_face_hidden_from_above": 0.94, "widest_opening_from_above_Å": 0.7, "widest_opening_with_one_missing_Å": 3.9, "energy_of_adding_the_first_eV": {"r²SCAN+rVV10": -5.86, "rev-vdW-DF2": -5.36, "optB88-vdW": -5.26, "spread": "0.60 eV (10%)"}, "loss_by_heat": {"equation": "C₂H₅S* → C₂H₅* + S*", "doubts": ["Some of these results are doubtful; see the notes after them."], "top_eV": {"rev-vdW-DF2": 0.46, "optB88-vdW": 0.5}, "reaction_energy_eV": {"rev-vdW-DF2": -0.61, "optB88-vdW": -0.57}, "vibrations": "calculated and estimated", "log10_rate_of_crossing_its_top_per_molecule_per_second": {"rev-vdW-DF2": [9.4, 10.2, 10.8], "optB88-vdW": [9.0, 10.6]}, "notes_on_the_results": {"doubts": ["By r²SCAN+rVV10 at 400 °C its product mostly falls back, so its rate of crossing is an upper limit on its decomposing by this path.", "In C₂H₅S* → C₂H₅* + S* nothing was followed to the gas. Its products lie where the path ended, which may be far above their lowest places. So the molecule may decompose nearly as fast as it crosses that top.", "The layer is crowded, in that its weakest molecule gains 1.1 eV less than a lone one in r²SCAN+rVV10. Any one molecule's loss can relieve that, so a fast loss may only thin the layer."]}}}, "SiO₂": {"no_layer": "No layer was built, since by r²SCAN+rVV10 the whole molecule leaves within a second even at 100 °C, and no reaction that was found would leave a lasting product within an hour at 1 kPa and up to 400 °C."}}, "precursor_on_a_full_layer": {"Mo(110)": {"note": "These take the layer as given, though r²SCAN+rVV10 doesn't show it to stay at 250 or 400 or 550 °C.", "cell": "1.54 nm², with 152 atoms in the slab and its layer, 2×2 k-points and a cutoff of 510 eV", "doubts": ["Some of these results are doubtful; see the notes after them."], "not_searched": ["No further reaction was searched, since in the learned potential the precursor reacts freely with the face itself."], "whole_molecule": {"held_by": "the charge that it has traded with the surface, with no bond or hydrogen bond, going by distances", "shortest_distances_Å": {"its Cl to an inhibitor's H": 2.47}, "height_of_its_Mo_above_the_undisturbed_layer's_highest_heavy_atom_Å": 1.4, "bader_charge_of_the_bound_molecule_e": -0.89, "binding_energy_eV": {"r²SCAN+rVV10": -2.47, "rev-vdW-DF2": -1.97, "optB88-vdW": -2.26, "spread": "0.50 eV (20%)"}, "vibrations": "estimated", "desorption": {"log10_prefactor_per_second_at_400_C": 16.8, "log10_rate_constant_per_second": {"r²SCAN+rVV10": [-5.6, -0.6, 2.6], "rev-vdW-DF2": [-0.7, 3.2, 5.7], "optB88-vdW": [-3.5, 1.0, 3.9], "spread": [4.9, 3.8, 3.1]}}}, "fastest_reaction_by_r²SCAN+rVV10_at_400_C": {"equation": "MoCl₅ → MoCl₄* + Cl*", "doubts": ["Some of these results are doubtful; see the notes after them."], "sort": "scission of its Mo–Cl bond", "reaction_energy_eV": {"r²SCAN+rVV10": -4.88, "rev-vdW-DF2": -4.45, "optB88-vdW": -4.37, "spread": "0.51 eV (10%)"}, "vibrations": "from the clean face and estimated", "notes_on_the_results": {"doubts": ["No barrier was found on the path to its product, so its rate is an upper limit.", "That nothing hinders its way from the gas is the learned potential's finding alone.", "The search moved inhibitors by up to 3.0 Å across the face, and the energies include that. No barrier to those moves was calculated, so the layer may block more than this shows."]}}, "log10_rate_of_the_fastest_reaction_per_site_per_second": {"r²SCAN+rVV10": [4.1, 4.1, 4.0], "rev-vdW-DF2": [4.1, 4.1, 4.0], "optB88-vdW": [4.1, 4.1, 4.0], "spread": [0.0, 0.0, 0.0]}, "notes_on_the_results": {"doubts": ["The bound precursor is partly or wholly an ion, with no bond to the face or the layer. Such ions repel, so this binding holds only for about one to a cell, and doesn't show that they would fill the sites. No hybrid checked that transfer of charge, which semilocal functionals tend to overstate."]}}}, "precursor_on_a_layer_with_one_molecule_missing": {"Mo(110)": {"note": "These take the layer as given, though r²SCAN+rVV10 doesn't show it to stay at 250 or 400 or 550 °C.", "cell": "1.54 nm², with 136 atoms in the slab and its layer, 2×2 k-points and a cutoff of 510 eV", "doubts": ["Some of these results are doubtful; see the notes after them."], "not_searched": ["No further reaction was searched, since in the learned potential the precursor reacts freely with the face itself."], "whole_molecule": {"held_by": "bonding of its Mo to the face's Mo and bonding of its Cl to the face's Mo", "shortest_distances_Å": {"its Cl to the face's Mo": 2.45, "its Mo to the face's Mo": 2.57}, "height_of_its_Mo_above_the_undisturbed_layer's_highest_heavy_atom_Å": -1.7, "bader_charge_of_the_bound_molecule_e": -1.98, "binding_energy_eV": {"r²SCAN+rVV10": -6.76, "rev-vdW-DF2": -6.14, "optB88-vdW": -6.11, "spread": "0.65 eV (10%)"}, "vibrations": "estimated", "desorption": {"log10_prefactor_per_second_at_400_C": 18.1, "log10_rate_constant_per_second": {"r²SCAN+rVV10": [-45.8, -31.5, -22.5], "rev-vdW-DF2": [-39.8, -26.9, -18.7], "optB88-vdW": [-39.5, -26.7, -18.5], "spread": [6.3, 4.8, 4.0]}}}, "fastest_reaction_by_r²SCAN+rVV10_at_400_C": {"equation": "MoCl₅ → MoCl₄* + Cl*", "doubts": ["Some of these results are doubtful; see the notes after them."], "sort": "scission of its Mo–Cl bond", "lengths_at_its_top_Å": {"Mo–Cl, parting": 3.39}, "barrier_eV": {"r²SCAN+rVV10": 0.08, "rev-vdW-DF2": 0.07, "optB88-vdW": 0.01, "spread": "0.07 eV"}, "top_eV": {"r²SCAN+rVV10": -6.67, "rev-vdW-DF2": -6.07, "optB88-vdW": -6.1, "spread": "0.60 eV (9%)"}, "reaction_energy_eV": {"r²SCAN+rVV10": -6.9, "rev-vdW-DF2": -6.25, "optB88-vdW": -6.25, "spread": "0.65 eV (9%)"}, "vibrations": "from the clean face and estimated", "log10_prefactor_per_second_at_400_C": 13.2, "notes_on_the_results": {"doubts": ["By r²SCAN+rVV10 at 400 °C its product mostly falls back, so its rate rests on the assumed further step, and would be higher if that is quicker, as when its parts move apart on the metal or one of them desorbs.", "Its saddle wasn't followed down to the reactants and the products.", "The search moved inhibitors by up to 1.6 Å across the face, and the energies include that. No barrier to those moves was calculated, so the layer may block more than this shows."]}}, "log10_rate_of_the_fastest_reaction_per_site_per_second": {"r²SCAN+rVV10": [1.4, 1.1, 0.9], "rev-vdW-DF2": [1.1, 0.8, 0.7], "optB88-vdW": [1.3, 1.0, 0.8], "spread": [0.3, 0.3, 0.2]}, "notes_on_the_results": {"doubts": ["The search moved inhibitors by up to 2.2 Å across the face, and the energies include that. No barrier to those moves was calculated, so the layer may block more than this shows."]}}}, "comparison": {"about": "These are calculated steps on ideal slabs, and no forecast of whether or where a film grows, even where the methods agree. A rule that we built on such steps called 22 of 50 published cases of selective deposition rightly (44%), where always saying “no selectivity” gets 25. What follows comes from the same states as the rates above. The precursor's uptake is how often an empty site gains it for at least a second. Where the bound molecule stays that long, every collision is assumed to count, less any that a calculated saddle before that state turns back. Otherwise it's the collisions times the chance of its likeliest reaction that leaves its central atom there. It has a range where a product can fall back or carry that atom off, or where the whole molecule, if it ignored its neighbours, would fill most sites but leaves within a second, as the further step that uses that state up takes a second or no time. Where r²SCAN+rVV10 has a by-product leave within that second, its calculated exit is the further step, and gives no range. By our own criterion the inhibitor stays where a lone molecule takes the layer's form within 100 s at 100 Pa, and then can't return to the gas within a second. A form that loses an H to a metal, or an acidic one to a bare metallic nitride's N or a metal's adsorbed O (whose hop to the metal is assumed), stays instead unless it's over 0.2 eV uphill in free energy, with that H adsorbed or gone as H₂ at 0.1 Pa, and always where we lack the H's energy. The layer is then taken to be complete, unless heat removes one of its molecules, or takes one over the top of a scission on a metal (other than a β hydrogen's), within a second, which may only thin it, and the precursor then has no rate. Nor has it where a form that wouldn't last crosses such a top, or loses one of two fragments other than H, sooner than it returns to the gas. Otherwise, where no form stays the surface is taken to be clean, though a few molecules may still break there, and where only another form does, whose layer wasn't calculated, the precursor has no rate. A layer is full by our own cut-off on what a further molecule gains, and a missing molecule's site is as it was before the inhibitor came. Further bonds, cross-links and reactions of a molecule's leftover ligands are left out, and only a few sorts of loss were searched. A form that has given off a by-product is assumed not to return, though on a hydroxylated oxide it might, by taking a neighbouring OH's proton.", "the_inhibitor's_fate": {"Mo(110)": {"r²SCAN+rVV10": ["thins or decomposes", "thins or decomposes", "thins or decomposes"], "rev-vdW-DF2": ["thins or decomposes", "thins or decomposes", "thins or decomposes"], "optB88-vdW": ["thins or decomposes", "thins or decomposes", "thins or decomposes"]}, "SiO₂": {"r²SCAN+rVV10": ["doesn't stay", "doesn't stay", "doesn't stay"], "rev-vdW-DF2": ["doesn't stay", "doesn't stay", "doesn't stay"], "optB88-vdW": ["doesn't stay", "doesn't stay", "doesn't stay"], "HSE06-D3(BJ)": ["doesn't stay", "doesn't stay", "doesn't stay"], "ωB97M-V": ["doesn't stay", "doesn't stay", "doesn't stay"]}}, "log10_of_the_precursor's_uptake_on_Mo(110)_over_that_on_SiO₂": {"without the inhibitor": {"r²SCAN+rVV10": [1.0, 1.8, 2.2], "rev-vdW-DF2": [2.0, 2.5, 2.8], "optB88-vdW": [0.0, 0.4, 1.0], "spread": [2.0, 2.1, 1.8]}}, "at_400_C": {"without the inhibitor": "By r²SCAN+rVV10, on Mo(110) the precursor binds by 6.8 eV and stays, and is assumed to be taken up at every collision, which is an upper limit, as any barrier on its way in is left out. On SiO₂ the precursor is taken up by reacting (O–H* + MoCl₅ → O–MoCl₄* + HCl), at about 10^2 s⁻¹. On SiO₂ that reaction may have an easier way than the one that is given, so the rate may be too low. Its calculated uptake is at least tenfold faster on Mo(110) by r²SCAN+rVV10 and rev-vdW-DF2, but within tenfold on the two by optB88-vdW. It's over 1 s⁻¹ on both by all 3 methods."}}, "run_times": {"about": "Measured hours of all the calculations that this pair draws on, most of which other records share. A card is a GPU.", "programs": ["dft", "dft", "PET-MAD-S 1.6.0", "simple-dftd3 1.7"], "r²SCAN+rVV10": {"core_hours": 969.14}, "rev-vdW-DF2": {"core_hours": 88.83}, "optB88-vdW": {"core_hours": 99.26}, "HSE06-D3(BJ)": {"core_hours": 3.71, "card_hours": 0.06}, "ωB97M-V": {"core_hours": 3.42, "card_hours": 0.01}, "searches, and other runs": {"core_hours": 284.41, "card_hours": 0.09}}}